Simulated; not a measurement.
{"material": "GaN with Ca on 16.7% of the cation sites and Si on 16.7% of the cation sites, stress-free", "wanted": "its permittivity, stiffness and piezoelectric constants", "series": ["GaN with 8 X on cation sites and 8 Si on cation sites, in a cell of 48 formula units, stress-free: the element X changes", "GaN with 8 Ca on cation sites and 8 X on cation sites, in a cell of 48 formula units, stress-free: the element X changes", "GaN with n Ca on cation sites and n Si on cation sites, in a cell of 48 formula units, stress-free: the number n changes"], "method": "Plane-wave PAW DFT in our DFT code, at 0 K, in a neutral periodic cell of 48 formula units, Ga32Ca8Si8N48, with a smooth cutoff centred at 570 eV (510 in HSE06). Structures were searched with the learned potential PET-MAD, and relaxed on the forces of r²SCAN+rVV10. The cations are in one fixed quasi-random arrangement. The cell's a and c are relaxed, and it keeps its hexagonal shape. Values in r²SCAN, PBEsol, LDA and HSE06 are each relaxed again in that functional, on its own lattice. Gaps are between the last filled and the first empty level on four k-points that include Γ, after a search for lower electronic states. Optical permittivities and Born charges are by perturbation theory, on k-points that our DFT code refines. The ions' harmonic response, the stiffness and the Berry phases are by finite differences on a shifted 2×2×2 k-mesh, and in HSE06 on those four points.", "definitions": "Permittivities are relative and at fixed strain, stiffnesses are at fixed field, and piezoelectric constants are the proper ones. All are those of one domain, with no part from moving walls, hopping defects or a change of phase. Axis 3 is c, from a cation to the anion that it bonds along c, and the tensors are averaged about it. d33f = e33/C33 and e31f = e31 − e33·C13/C33 are a clamped film's, kt² = e33²/(e33² + ε₀·ε33·C33), and the sound speed is the longitudinal one at open circuit. The effective polar frequency is that at which one vibration with all the Born charges' strength would give the ions' part of the permittivity. The shifts are means along axis 3, for a field or a strain along it, and linearity is tested only there. Coordinations are Hoppe's effective ones.", "known_errors": ["Mean errors of r²SCAN+rVV10 against measurements at room temperature, with marks that were set beforehand: undoped wurtzites' stiffness, 5% on 15 values (mark 10%); undoped wurtzites' piezoelectric constants, 17% on 6 values (mark 20%); undoped wurtzites' static permittivity, 8% on 5 values (mark 15%); d33 in wurtzite alloys other than AlScN, 57% on 4 values (mark 30%), which misses; their gain in d33, 37% on 6 changes with doping (mark 50%); wurtzites' optical permittivity, 12% on 11 values (mark 10%) and 37% on 5 changes with doping (mark 50%), which misses.", "For GaN alone, the sizes were off by these amounts: static permittivity +0 to +1% (2 values); stiffness −2 to +5% (5 values); optical permittivity +1% (1 value).", "Most alloys' measured values are films' or resonators', and laboratories differ by up to about half, so that error may not all be the method's. Strained films, GaN's piezoelectric constants and hosts other than AlN, GaN and ZnO weren't checked against measurements.", "Against denser k-meshes, in three alloys, the semilocal permittivities, stiffnesses and e33 moved by 0.2% at most, and the shears' e by under 2%.", "In 8 polar cells VASP, along our DFT code's patterns of shifts, differed on average by 12.6% in the ions' part of ε33, 1.2% in e33 and 0.3% in C33.", "In 12 nitride alloys, the standard deviation between two or three quasi-random arrangements was 0 to 8% in e33, 1 to 12% in d33f and 0 to 5% in ε33."], "doubts": ["Some of these results are doubtful; see the notes after them."], "phases": {"wurtzite": {"static_permittivity_33": {"r²SCAN+rVV10": 11.89, "r²SCAN": 12.23, "PBEsol": 12.59, "LDA": 12.01, "HSE06": 12.05}, "static_permittivity_11": {"r²SCAN+rVV10": 10.68, "r²SCAN": 10.79, "PBEsol": 11.31, "LDA": 10.9, "HSE06": 10.4}, "optical_permittivity_33": {"r²SCAN+rVV10": 5.43, "r²SCAN": 5.41, "PBEsol": 5.93, "LDA": 5.78, "HSE06": 5.09}, "optical_permittivity_11": {"r²SCAN+rVV10": 5.34, "r²SCAN": 5.32, "PBEsol": 5.82, "LDA": 5.68, "HSE06": 5.01}, "e33_C_per_m2": {"r²SCAN+rVV10": 0.74, "r²SCAN": 0.58, "PBEsol": 0.76, "LDA": 0.9, "HSE06": 0.53}, "e31_C_per_m2": {"r²SCAN+rVV10": -0.47, "r²SCAN": -0.45, "PBEsol": -0.46, "LDA": -0.49, "HSE06": -0.47}, "e15_C_per_m2": {"r²SCAN+rVV10": -0.32, "r²SCAN": -0.29, "PBEsol": -0.31, "LDA": -0.34, "HSE06": -0.29}, "d33_pm_per_V": {"r²SCAN+rVV10": 4.0, "r²SCAN": 3.4, "PBEsol": 4.4, "LDA": 4.8, "HSE06": 3.2}, "d31_pm_per_V": {"r²SCAN+rVV10": -2.1, "r²SCAN": -1.9, "PBEsol": -2.3, "LDA": -2.4, "HSE06": -1.9}, "d15_pm_per_V": {"r²SCAN+rVV10": -4.2, "r²SCAN": -3.7, "PBEsol": -4.3, "LDA": -4.5, "HSE06": -3.6}, "d33f_pm_per_V": {"r²SCAN+rVV10": 2.56, "r²SCAN": 2.06, "PBEsol": 2.8, "LDA": 3.06, "HSE06": 1.86}, "e31f_C_per_m2": {"r²SCAN+rVV10": -0.73, "r²SCAN": -0.65, "PBEsol": -0.73, "LDA": -0.81, "HSE06": -0.65}, "thickness_coupling_kt2_percent": {"r²SCAN+rVV10": 1.8, "r²SCAN": 1.1, "PBEsol": 1.9, "LDA": 2.5, "HSE06": 0.9}, "C33_GPa": {"r²SCAN+rVV10": 289, "r²SCAN": 282, "PBEsol": 273, "LDA": 293, "HSE06": 283}, "C11_GPa": {"r²SCAN+rVV10": 282, "r²SCAN": 279, "PBEsol": 267, "LDA": 285, "HSE06": 284}, "C12_GPa": {"r²SCAN+rVV10": 125, "r²SCAN": 120, "PBEsol": 118, "LDA": 128, "HSE06": 120}, "C13_GPa": {"r²SCAN+rVV10": 100, "r²SCAN": 96, "PBEsol": 96, "LDA": 105, "HSE06": 96}, "C44_GPa": {"r²SCAN+rVV10": 76, "r²SCAN": 77, "PBEsol": 72, "LDA": 76, "HSE06": 80}, "sound_speed_along_c_km_per_s": {"r²SCAN+rVV10": 7.62, "r²SCAN": 7.53, "PBEsol": 7.42, "LDA": 7.61, "HSE06": 7.53}, "gap_eV": {"r²SCAN+rVV10": 1.79, "r²SCAN": 1.78, "PBEsol": 1.37, "LDA": 1.58, "HSE06": 2.63}, "lattice_constants_A": {"r²SCAN+rVV10": [3.233, 5.205], "r²SCAN": [3.241, 5.217], "PBEsol": [3.238, 5.211], "LDA": [3.207, 5.163], "HSE06": [3.24, 5.211]}, "what_explains_them_in_r²SCAN+rVV10": {"c_over_a": 1.61, "mean_u": 0.3804, "least_and_most_buckling_of_a_column_A": [0.26, 0.82], "volume_per_cation_site_A3": 23.56, "density_g_per_cm3": 5.064, "by_element": {"Ga": {"coordination": 3.8, "bond_A": 1.945, "bader_charge_e": 1.64, "born_charge_11_33_e": [2.68, 2.77], "shift_against_N_pm_per_MV_per_cm": 0.31, "shift_against_N_pm_per_percent_of_strain": 0.56}, "Ca": {"coordination": 4.0, "bond_A": 2.258, "bader_charge_e": 1.45, "born_charge_11_33_e": [2.21, 2.28], "shift_against_N_pm_per_MV_per_cm": 0.38, "shift_against_N_pm_per_percent_of_strain": 2.35}, "Si": {"coordination": 3.8, "bond_A": 1.774, "bader_charge_e": 3.12, "born_charge_11_33_e": [3.17, 3.23], "shift_against_N_pm_per_MV_per_cm": 0.2, "shift_against_N_pm_per_percent_of_strain": 0.46}, "N": {"coordination": 3.3, "bond_A": 1.905, "bader_charge_e": -1.86, "born_charge_11_33_e": [-2.68, -2.76]}}, "largest_shear_stress_that_the_held_shape_leaves_GPa": 1.6, "effective_polar_frequency_11_33_per_cm": [512, 479], "ions'_part_of_the_permittivity_33": {"linear": 6.46, "between fields of ±1 MV/cm": 6.47}, "with_the_ions_clamped": {"e33_C_per_m2": -0.74, "C33_GPa": 412}, "ions'_part_of_e33_C_per_m2": {"linear": 1.48, "between strains of ±0.5%": 1.48}}}}, "changes": {"from": "GaN, stress-free", "the wurtzite phase's static permittivity along c": {"r²SCAN+rVV10": 1.35, "r²SCAN": 1.6, "PBEsol": 1.4, "LDA": 1.31, "HSE06": 1.77, "methods_agree_on_the_sign": "yes"}, "the wurtzite phase's e33, in C/m²": {"r²SCAN+rVV10": -0.05, "r²SCAN": -0.15, "PBEsol": 0.01, "LDA": 0.09, "HSE06": -0.24, "methods_agree_on_the_sign": "no"}, "the wurtzite phase's d33 with its plane clamped, in pm/V": {"r²SCAN+rVV10": 0.6, "r²SCAN": 0.24, "PBEsol": 0.84, "LDA": 1.08, "HSE06": -0.06, "methods_agree_on_the_sign": "no"}, "the wurtzite phase's thickness coupling kt², in %": {"r²SCAN+rVV10": 0.2, "r²SCAN": -0.3, "PBEsol": 0.4, "LDA": 0.8, "HSE06": -0.7, "methods_agree_on_the_sign": "no"}, "the wurtzite phase's C33, in GPa": {"r²SCAN+rVV10": -115, "r²SCAN": -117, "PBEsol": -109, "LDA": -116, "HSE06": -118, "methods_agree_on_the_sign": "yes"}}, "r²SCAN+rVV10_structure_of_the_wurtzite_phase": {"cell_A": [[9.7, 0.0, 0.0], [0.0, 11.2, 0.0], [0.0, 0.0, 10.41]], "fractional_positions": {"Ga": "0.9968 0.9957 0.9998; 0.1756 0.2460 0.0009; 0.0032 0.1572 0.2492; 0.0006 0.9961 0.5002; 0.1682 0.2572 0.5013; 0.0009 0.1687 0.7491; 0.1659 0.4214 0.7398; 0.9867 0.6646 0.2496; 0.1641 0.9102 0.2486; 0.0023 0.4999 0.5025; 0.0004 0.6637 0.7467; 0.1537 0.9048 0.7494; 0.3358 0.1598 0.2507; 0.4992 0.4214 0.2542; 0.5016 0.2578 0.4976; 0.3281 0.5021 0.0154; 0.4967 0.7325 0.0036; 0.5093 0.9163 0.2558; 0.5165 0.7519 0.4965; 0.5114 0.9049 0.7527; 0.8409 0.2574 0.9981; 0.6698 0.1698 0.2534; 0.6686 0.0046 0.5046; 0.8381 0.2480 0.4984; 0.6682 0.1791 0.7461; 0.8411 0.4165 0.7458; 0.6702 0.4948 0.0072; 0.8261 0.9160 0.2598; 0.6696 0.4996 0.4973; 0.8340 0.7526 0.5073; 0.6749 0.6626 0.7453; 0.8364 0.9271 0.7474", "Ca": "0.1598 0.4065 0.2406; 0.3258 0.9896 0.9864; 0.3299 0.9940 0.4956; 0.3383 0.1632 0.7434; 0.5062 0.4295 0.7610; 0.3338 0.6926 0.7506; 0.6541 0.0199 0.9900; 0.8252 0.7549 0.9841", "Si": "0.0003 0.4977 0.0001; 0.1640 0.7328 0.0058; 0.1481 0.7456 0.4926; 0.5018 0.2664 0.0116; 0.3346 0.6621 0.2546; 0.3228 0.5015 0.5026; 0.8320 0.4200 0.2472; 0.6685 0.6636 0.2593", "N": "0.9946 0.9896 0.1899; 0.1675 0.2175 0.1803; 0.0041 0.1644 0.4362; 0.1737 0.4280 0.4522; 0.0058 0.0052 0.6851; 0.1476 0.2625 0.6844; 0.0076 0.1667 0.9391; 0.1544 0.4199 0.9594; 0.9641 0.5045 0.1708; 0.1735 0.7336 0.1846; 0.0017 0.6642 0.4369; 0.1411 0.8861 0.4295; 0.0001 0.5023 0.6885; 0.1365 0.7527 0.6560; 0.0277 0.6427 0.9451; 0.1367 0.8725 0.9423; 0.3363 0.9881 0.2147; 0.5057 0.2549 0.1874; 0.3345 0.1908 0.4332; 0.4852 0.4364 0.4427; 0.3301 0.9641 0.7179; 0.5204 0.2544 0.6720; 0.3592 0.1947 0.9578; 0.4952 0.4174 0.9844; 0.3466 0.5190 0.2016; 0.5029 0.7296 0.2085; 0.3106 0.6628 0.4305; 0.5255 0.9067 0.4356; 0.3177 0.5066 0.6653; 0.5334 0.7513 0.6714; 0.3167 0.6643 0.9679; 0.5088 0.8811 0.9343; 0.6704 0.0050 0.2053; 0.8360 0.2694 0.1912; 0.6709 0.1732 0.4372; 0.8403 0.4171 0.4184; 0.6672 0.0084 0.6936; 0.8390 0.2526 0.6867; 0.6578 0.2189 0.9376; 0.8513 0.4269 0.9399; 0.6793 0.5060 0.2055; 0.8121 0.7442 0.2092; 0.6734 0.6612 0.4272; 0.8339 0.9169 0.4481; 0.6986 0.5081 0.6734; 0.8390 0.7540 0.6984; 0.6402 0.6399 0.9273; 0.8415 0.9398 0.9240"}}, "notes_on_the_results": {"doubts": ["The methods disagree widely on the wurtzite phase's d33 with its plane clamped, in pm/V: from 1.86 to 3.06."]}, "run_times": ["one phase's search with PET-MAD, and its r²SCAN+rVV10 relaxations in our DFT code, 2 runs (96 atoms): 204 to 275 s each on 8 vCPUs (AMD EPYC).", "r²SCAN+rVV10 relaxations and responses to fields and strains, for 1 phase, in our DFT code (96 atoms): 109 s on one H200.", "the phases relaxed again in r²SCAN, in our DFT code, with steps from PET-MAD (96 atoms): 63 s on 8 vCPUs (AMD EPYC).", "r²SCAN relaxations and responses to fields and strains, for 1 phase, in our DFT code (96 atoms): 78 s on one H200.", "the phases relaxed again in PBEsol, in our DFT code, with steps from PET-MAD (96 atoms): 83 s on 8 vCPUs (AMD EPYC).", "PBEsol relaxations and responses to fields and strains, for 1 phase, in our DFT code (96 atoms): 86 s on one H200.", "the phases relaxed again in LDA, in our DFT code, with steps from PET-MAD (96 atoms): 68 s on 8 vCPUs (AMD EPYC).", "LDA relaxations and responses to fields and strains, for 1 phase, in our DFT code (96 atoms): 54 s on one H200.", "HSE06 relaxations and responses to fields and strains, for 1 phase, in our DFT code (96 atoms): 209 s on one H200."]}